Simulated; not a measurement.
{"formula": "SrPdZnGe2", "space_group": "I-4m2", "property": "optical response and colour of a metal", "method": {"name": "r²SCAN", "program": "dft", "known_error": "In our tests on 21 metals, its reflectance near 633 nm missed the measured one by 4 percentage points in the median, but by 19 to 28 in copper, TiN and AuAl₂, and in an earlier test by 38 in VN."}, "notes": ["The spectrum is that of independent particles, without local fields or spin–orbit coupling. The free electrons' damping isn't calculated, but taken as 0.1 eV. The transitions between bands are smeared by 0.1 eV, and their lifetimes, which would smooth peaks and dips, are left out.", "A reflectance is a flat surface's at normal incidence, and the colour is that of its mirror reflection in daylight. They and ε are means over polarisations. The film is free-standing and has that mean ε, and the sunlight is AM1.5G. The sphere is far smaller than the wavelength, and a value for a range is a mean over photon energy. The dip is the lowest clear local minimum from 390 to 750 nm, and its place is only rough.", "The lowest plasmon is taken as the first energy at which ε₁ rises through zero with an ε₂ under 2, or under 5 if that zero is sharp. The strongest peak of energy loss can lie far higher. Over 8 eV ε₁ often grazes zero, so the plasmon can be many eV wide, and another zero could have counted. Its energy hasn't been tested against measurement."], "values": {"unscreened_plasma_energy_of_free_electrons_eV": 5.18, "least_unscreened_plasma_energy_over_polarisations_eV": 4.9, "polarisation_of_plasmon_and_onset": "along c", "lowest_plasmon_eV": 13.64, "interband_onset_eV": null, "reflectance_percent": {"450 nm": 50, "550 nm": 41, "633 nm": 40, "650 nm": 39}, "permittivity_at_633_nm": {"ε1": 4.2, "ε2": 12}, "dip_in_reflectance": {"wavelength_nm": 720, "reflectance_percent": 34}, "interband_ε2": {"0.5 eV": 35, "0.75 eV": 26, "1 eV": 15, "1.25 eV": 11, "1.5 eV": 7.8, "2 eV": 12, "3 eV": 16, "5 eV": 6.9}, "colour_CIELAB": {"L*": 70, "a*": 1, "b*": -9, "C*": 10}, "sunlight_absorbed_by_an_opaque_piece_percent": 46, "daylight_through_a_10_nm_film_percent": 35, "width_of_hyperbolic_range_eV": 0.0, "absorption_of_a_small_sphere_in_water_um2_per_um3": {"400 to 700 nm": 14, "700 to 1350 nm": 11}, "mean_interband_ε2_from_800_to_2500_nm": 18}, "structure": {"cell": {"a": 4.319, "c": 10.603}, "sites": [["Sr", "2a", 0, 0, 0], ["Pd", "2c", 0, 0.5, 0.25], ["Zn", "2d", 0, 0.5, 0.75], ["Ge", "4e", 0, 0, 0.3793]], "relaxed_in": "r²SCAN", "starting_structure": "a calculated one from the Open Quantum Materials Database"}, "ground_state": {"method": "r²SCAN", "program": "dft", "energy_above_hull_meV_per_atom": 0, "magnetic_order": "none"}, "notes_on_the_results": {"notes": ["The free electrons' plasma energy is 5.18 eV (4.9 across c and 5.7 along c). The plasmon is given for light polarised along c, where the crystal conducts best. That polarisation's ε₁ first rises through zero at 1.63 eV, but with an ε₂ of 9.5 that is too damped to count as a plasmon. The lowest zero that is sharp, or has little loss, is the plasmon at 13.64 eV.", "Up to 8 eV, the mean ε₂ of the transitions between bands has local peaks of 35 at 0.5 eV and 19 at 2.8 eV. For light polarised along c, the ε₂ of the transitions between bands is already over 1 at 0.3 eV, the lowest energy that is looked at, so no onset is given. A clear window, in which it stays under 1 just above the plasmon, is looked for only where the plasmon lies under 5 eV.", "At 633 nm, by axis, ε is 4.5 + 9.2i across c and 3.5 + 19i along c. Depending on the polarisation, it reflects 35% across c and 50% along c, a contrast of 15 points.", "Between 0.5 and 5 eV, a small sphere of it in water absorbs with its most prominent peak at 1.56 eV, where its cross-section for each volume is 20 μm² per μm³ and ε is −1.6 + 7.5i for the polarisation that absorbs most. By 5 eV that cross-section has risen further, to 68. The sphere's plasmon needs ε₁ near −3.5 and a small ε₂.", "From 2.13 eV to 2.92 eV, ε₁ is negative for one polarisation and positive for another, and that is the widest of several such stretches. But to count as hyperbolic it has to be larger in size than ε₂ in both, and no such range is 0.05 eV wide. Within that stretch it comes nearest at 2.68 eV, where ε is 10 + 16i across c and −4.3 + 13i along c."]}, "run_times": {"this_property": ["r²SCAN single point with independent-particle optics (5 atoms, 576 k-points, 40 empty bands, k·p interpolation between the k-points): 12 min on 4 vCPUs (AMD EPYC)."]}}